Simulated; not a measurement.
{"formula": "SrTiO3", "space_group": "P4mm", "property": "vacancy", "of": {"defect": "Sr vacancy", "charge": 0}, "method": {"name": "r²SCAN supercell, relaxed in a fixed cell", "program": "dft", "known_error": "In 25 pure metals the vacancy's energy was 0.3 eV from the measured one on average and up to 1.1 eV off, and five vacancies other than O's in compounds with a gap were 0.2 to 1.1 eV too low; no alloy or metallic compound was checked, and of magnetic compounds only two oxides, whose O vacancies were 0.3 and 0.9 eV too high."}, "notes": ["It is in a supercell of 80 atoms that repeats every 11.0 Å.", "In the compound the chemical potential of Sr is at most its element's, and wherever it is lower, the vacancy costs less by as much.", "Only the neutral defect was calculated, though in a crystal with a gap a charged one may cost less.", "The remaining notes are on the crystal's structure and ground state.", "The gap in r²SCAN is typically 20 to 30% too narrow, by our tests."], "caution": "Some of these results are doubtful; see the notes after them.", "structure": {"cell": {"a": 3.904, "c": 3.922}, "sites": [["Sr", "1a", 0, 0, 0], ["Ti", "1b", 0.5, 0.5, 0.4965], ["O", "1b", 0.5, 0.5, 0.0161], ["O", "2c", 0.5, 0, 0.516]], "relaxed_in": "r²SCAN", "starting_structure": "a calculated one from the Open Quantum Materials Database"}, "values": {"formation_energy_with_its_atom_put_in_its_element_eV": 9.31, "the_same_with_no_atom_moved_eV": 10.35, "element_as": "fcc Sr (space group Fm-3m, ferromagnetic in r²SCAN, unlike the real metal; the moments lower that metal by about 8 meV per Sr atom)", "change_of_net_moment_muB": 0.0}, "ground_state": {"method": "r²SCAN", "program": "dft", "energy_above_hull_meV_per_atom": 0, "magnetic_order": "none"}, "notes_on_the_results": {"notes": ["Relaxing moves the nearest atoms: 12 O by 0.08 Å outwards.", "The crystal's gap in r²SCAN is 2.28 eV, and the vacancy leaves 2.0 holes in the valence band or near it. Electrons or holes crowd the band of so small a cell, and an estimate of that, 0.18 eV, has been taken off the energy. Even so, the vacancy's energy can lie 0.5 eV from a lone one's.", "Many real oxides, nitrides and halides trap a hole on one or two anions beside a cation's vacancy, and a functional without exact exchange tends to spread it. So such a vacancy's empty levels may lie much deeper in the gap, and nothing here shows that it is a shallow acceptor.", "A learned potential (PET-OMat) gave DFT its first guess. It finds the crystal itself ready to distort, which may be its own error, so it didn't look for other minima, and one may be lower. Four further starting structures for DFT had a new bond between two of the vacancy's anions. Those gave no clearly lower form. Also relaxed: the same site from a starting structure with bonded anions, 0.48 eV higher (its largest move is O's 1.38 Å and its shortest new contact is O–O at 1.47 Å); the same site from a starting structure with bonded anions, 0.69 eV higher (its largest move is O's 0.73 Å and its shortest new contact is O–O at 1.49 Å)."]}, "run_times": {"this_property": ["The learned potential PET-OMat, relaxations of a supercell with a vacancy (79 atoms, 1 defect position): 86 s on 16 vCPUs (Intel Xeon).", "r²SCAN relaxation in a fixed cell, 6 runs (2×2×2 k-mesh): from 24 s (79 atoms, 6 steps) to 3.2 min (79 atoms, 13 steps) on 16 vCPUs, summing to 9.5 min.", "r²SCAN single point, 12 runs: from 20 s (79 atoms, 16 k-points) to 79 s (79 atoms, 2×2×2 k-mesh, spin-polarised) on 16 vCPUs, summing to 9.2 min.", "r²SCAN single point, 3 runs: from 5 s (5 atoms, 128 k-points) to 34 s (79 atoms, 2×2×2 k-mesh) on 4 vCPUs (AMD EPYC), summing to 45 s.", "Together these used 5.4 vCPU-hours.", "Its runs, timed or not, include those on the perfect crystal, but not any shared ones behind its element's energy."]}}